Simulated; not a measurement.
{"formula": "ZnWO4", "space_group": "P2/c", "property": "the elastic constants, and the bulk, shear and Young's moduli", "method": {"name": "small strains, starting from the crystal as relaxed in PBE", "program": "our DFT code", "run_in": "PBE", "as_run": ["Our DFT code strained the relaxed crystal, in PBE."], "by_quantity": ["bulk modulus: PBE, Hill's mean"], "in_general": "The cell is strained slightly along each independent direction, its atoms are relaxed, and the elastic constants are read from the stresses, in the ground state's own method and magnetic order. The moduli are Hill's means for a dense polycrystal at 0 K. They say how a perfect crystal gives at first, and nothing of when it yields or breaks. Our DFT code, VASP or ABINIT gives the forces and stresses, and our own scripts fit the constants to them. Outside our DFT code they also relax the atoms, and they correct VASP's stress for its cutoff."}, "notes": ["Our DFT code strained the relaxed crystal, in PBE."], "caution": "Some of these results are doubtful; see the notes after them.", "values": {"bulk_modulus_in_GPa": 129, "shear_modulus_in_GPa": 40, "Young's_modulus_in_GPa": 109}, "structure": {"cell": {"a": 4.733, "b": 5.826, "c": 4.956, "beta": 90.93}, "sites": [["Zn", "2e", 0, 0.183, 0.25], ["W", "2f", 0.5, 0.6812, 0.25], ["O", "4g", 0.2447, 0.1275, 0.5964], ["O", "4g", 0.285, 0.3944, 0.0623]], "relaxed_in": "PBE", "starting_structure": "a measured one from the Crystallography Open Database"}, "notes_on_the_results": {"notes": ["Elastic constants in GPa (atoms relaxed under strains of about 1%, x along a and y in the plane of a and b): C₁₁ = 208, C₁₂ = 82.1, C₁₃ = 108, C₂₂ = 162, C₂₃ = 105, C₃₃ = 266, C₄₄ = 53.7, C₅₅ = 59.6, C₆₆ = 12.3, C₁₅ = 17.0, C₂₅ = 20.8, C₃₅ = 4.9, C₄₆ = 1.8.", "A polycrystal, by Hill's mean: bulk modulus 129 GPa, shear modulus 40.0 GPa, Young's modulus 109 GPa, Poisson's ratio 0.36. The crystal is so anisotropic that the mean is only a rough guide, since Reuss's and Voigt's bounds put the shear modulus between 32.0 and 47.9 GPa."]}, "run_times": {"this_calculation": ["Our DFT code, PBE relaxation in a fixed cell for the elastic constants, 7 runs (12 atoms, 150 k-points): from 11 s (6 steps) to 1.7 min (7 steps) on 16 vCPUs (Intel Xeon), summing to 4.0 min.", "Our DFT code, PBE relaxation in a fixed cell for the elastic constants, 2 runs (12 atoms, 150 k-points, 6 steps): 33 to 35 s each on 4 vCPUs (Intel Xeon).", "Together these used 68 vCPU-minutes."]}}